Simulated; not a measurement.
{"series": "Ions by the loss of NO from M(NO), in the gas", "what_changes": "the central atom, M", "about": "These values are gathered from the members' own records, and the series may have further members that aren't given here. A pair of members is compared in the methods that have both. The methods disagree on it if two put it in opposite orders, each by more than any stated margin, and it's otherwise too close to tell if one is within that margin. Signs are counted likewise. A percentage is null where the mean size is within the margin. Agreement between methods doesn't show that they're right.", "quantities": [{"quantity": "the threshold at 0 K of dissociative attachment, with the electron on what is lost, in eV", "methods_and_checks": ["A threshold is the least energy that an electron has to bring for the parts at rest, with no barrier or resonance calculated, and a negative one means that the step gives out energy. Single points in PySCF, in a triple-zeta basis with diffuse functions (quadruple zeta for CCSD(T)), on ωB97X-D3(BJ) structures, with a shared spin–orbit shift and, unless the value is vertical, zero-point energy. A member may never have been made. Each ion has the lowest form that any start reached. Other isomers weren't searched for, and may lie lower. Thresholds of attachment aren't checked against measurements."], "members": [{"member": "e⁻ + W(NO) → W + NO⁻", "note": "The doublet of W(NO) lies too close to its quartet to be sure of its spin. In ωB97M-V, W(NO) is a mixture of spins (⟨S²⟩ is 4.22, against 3.75 for a pure quartet), and no energy is corrected for that. Its own record has more doubts.", "ωB97M-V": 2.57, "PBE0-D3(BJ)": 2.87, "r²SCAN-D4": 3.06, "B2GP-PLYP-D3(BJ)": 2.84, "CCSD(T)": 2.9}, {"member": "e⁻ + Fe(NO) → Fe + NO⁻", "note": "The methods disagree on the spin of Fe(NO): the doublet is lower in ωB97M-V, by up to 0.10 eV. The relaxed Fe(NO) is taken as the quartet in every method. In ωB97M-V, Fe(NO) is a mixture of spins (⟨S²⟩ is 5.19, against 3.75 for a pure quartet), and no energy is corrected for that.", "ωB97M-V": 0.69, "PBE0-D3(BJ)": 1.16, "r²SCAN-D4": 1.63, "B2GP-PLYP-D3(BJ)": 0.57, "CCSD(T)": 0.83}, {"member": "e⁻ + Co(NO) → Co + NO⁻", "note": "The methods disagree on the spin of Co(NO): the triplet is lower in r²SCAN-D4 and B2GP-PLYP-D3(BJ), by up to 0.36 eV. The relaxed Co(NO) is taken as the singlet in every method. The double hybrid lies 0.68 eV outside the other functionals' range for this value. Either side may be wrong, as where one determinant describes a species badly. Its own record has more doubts.", "ωB97M-V": 1.15, "PBE0-D3(BJ)": 1.11, "r²SCAN-D4": 1.5, "B2GP-PLYP-D3(BJ)": 0.43, "CCSD(T)": 1.27}, {"member": "e⁻ + Rh(NO) → Rh + NO⁻", "note": "ωB97M-V is 0.64 eV from CCSD(T) for this value, so the main value is unsure. CCSD(T) is unsure, since its triples move it by 1.05 eV for this value. Its own record has more doubts.", "ωB97M-V": 2.14, "PBE0-D3(BJ)": 2.23, "r²SCAN-D4": 2.65, "B2GP-PLYP-D3(BJ)": 3.23, "CCSD(T)": 2.78}, {"member": "e⁻ + Ir(NO) → Ir + NO⁻", "note": "ωB97M-V is 0.83 eV from CCSD(T) for this value, so the main value is unsure. CCSD(T) is unsure, since its triples move it by 0.89 eV for this value. Its own record has more doubts.", "ωB97M-V": 2.07, "PBE0-D3(BJ)": 2.46, "r²SCAN-D4": 2.89, "B2GP-PLYP-D3(BJ)": 3.34, "CCSD(T)": 2.91}], "agreement": {"margin": 0.05, "all methods": {"on_each_member's_sign": {"agree": 5, "disagree": 0}, "on_each_pair's_order": {"agree": 6, "disagree": 4}}, "PBE0-D3(BJ) against ωB97M-V": {"on_each_member's_sign": {"agree": 5, "disagree": 0}, "on_each_pair's_order": {"agree": 8, "disagree": 1, "too_close_to_tell": 1}, "mean_difference": 0.242, "mean_absolute_difference_as_percent_of_the_mean_size": 15.0, "mean_absolute_difference_in_changes_between_members_as_percent_of_their_mean_size": 27.8}, "r²SCAN-D4 against ωB97M-V": {"on_each_member's_sign": {"agree": 5, "disagree": 0}, "on_each_pair's_order": {"agree": 8, "disagree": 2}, "mean_difference": 0.622, "mean_absolute_difference_as_percent_of_the_mean_size": 36.1, "mean_absolute_difference_in_changes_between_members_as_percent_of_their_mean_size": 31.8}, "B2GP-PLYP-D3(BJ) against ωB97M-V": {"on_each_member's_sign": {"agree": 5, "disagree": 0}, "on_each_pair's_order": {"agree": 6, "disagree": 4}, "mean_difference": 0.358, "mean_absolute_difference_as_percent_of_the_mean_size": 40.3, "mean_absolute_difference_in_changes_between_members_as_percent_of_their_mean_size": 109.3}, "CCSD(T) against ωB97M-V": {"on_each_member's_sign": {"agree": 5, "disagree": 0}, "on_each_pair's_order": {"agree": 8, "disagree": 1, "too_close_to_tell": 1}, "mean_difference": 0.414, "mean_absolute_difference_as_percent_of_the_mean_size": 24.0, "mean_absolute_difference_in_changes_between_members_as_percent_of_their_mean_size": 40.8}}}, {"quantity": "the threshold at 0 K of dissociative ionisation, in eV", "methods_and_checks": ["A threshold is the least energy that an electron has to bring for the parts at rest, with no barrier or resonance calculated, and a negative one means that the step gives out energy. Single points in PySCF, in a triple-zeta basis with diffuse functions (quadruple zeta for CCSD(T)), on ωB97X-D3(BJ) structures, with a shared spin–orbit shift and, unless the value is vertical, zero-point energy. A member may never have been made. Each ion has the lowest form that any start reached. Other isomers weren't searched for, and may lie lower. The check that follows covers only the members that are marked as within it. On 16 measured thresholds of dissociative ionisation (of halomethanes, three hydrides and three carbonyls), ωB97M-V is off by a mean of 0.25 eV (2.1%), which passes the limit of 3% that was set beforehand, as do its trends."], "members": [{"member": "e⁻ + W(NO) → W⁺ + NO + 2 e⁻", "note": "CCSD(T) is unsure, since its triples move it by 0.64 eV for this value. The doublet of W(NO) lies too close to its quartet to be sure of its spin. Its own record has more doubts.", "ωB97M-V": 10.25, "PBE0-D3(BJ)": 10.89, "r²SCAN-D4": 11.28, "B2GP-PLYP-D3(BJ)": 10.43, "CCSD(T)": 10.55}, {"member": "e⁻ + Fe(NO) → Fe⁺ + NO + 2 e⁻", "note": "The methods disagree on the spin of Fe(NO): the doublet is lower in ωB97M-V, by up to 0.10 eV. The relaxed Fe(NO) is taken as the quartet in every method. The methods disagree on the spin of Fe⁺: the quartet is lower in ωB97M-V, by up to 0.13 eV. The relaxed Fe⁺ is taken as the sextet in every method. Its own record has more doubts.", "ωB97M-V": 8.86, "PBE0-D3(BJ)": 9.02, "r²SCAN-D4": 9.67, "B2GP-PLYP-D3(BJ)": 8.43, "CCSD(T)": 8.72}, {"member": "e⁻ + Co(NO) → Co⁺ + NO + 2 e⁻", "note": "The methods disagree on the spin of Co(NO): the triplet is lower in r²SCAN-D4 and B2GP-PLYP-D3(BJ), by up to 0.36 eV. The relaxed Co(NO) is taken as the singlet in every method. In ωB97M-V, Co(NO) is a mixture of spins (⟨S²⟩ is 1.95, against 0.00 for a pure singlet), and no energy is corrected for that. Its own record has more doubts.", "ωB97M-V": 8.56, "PBE0-D3(BJ)": 8.99, "r²SCAN-D4": 9.83, "B2GP-PLYP-D3(BJ)": 7.97, "CCSD(T)": 8.73}, {"member": "e⁻ + Rh(NO) → Rh⁺ + NO + 2 e⁻", "note": "ωB97M-V is 0.87 eV from CCSD(T) for this value, so the main value is unsure. CCSD(T) is unsure, since its triples move it by 1.21 eV for this value. Its own record has more doubts.", "ωB97M-V": 9.36, "PBE0-D3(BJ)": 9.95, "r²SCAN-D4": 10.66, "B2GP-PLYP-D3(BJ)": 10.69, "CCSD(T)": 10.23}, {"member": "e⁻ + Ir(NO) → Ir⁺ + NO + 2 e⁻", "note": "The methods disagree on the spin of Ir⁺: the triplet is lower in ωB97M-V, by up to 0.13 eV. The relaxed Ir⁺ is taken as the quintet in every method. ωB97M-V is 0.54 eV from CCSD(T) for this value, so the main value is unsure. Its own record has more doubts.", "ωB97M-V": 11.05, "PBE0-D3(BJ)": 11.52, "r²SCAN-D4": 12.02, "B2GP-PLYP-D3(BJ)": 12.21, "CCSD(T)": 11.58}], "agreement": {"margin": 0.05, "all methods": {"on_each_member's_sign": {"agree": 5, "disagree": 0}, "on_each_pair's_order": {"agree": 8, "disagree": 2}}, "PBE0-D3(BJ) against ωB97M-V": {"on_each_member's_sign": {"agree": 5, "disagree": 0}, "on_each_pair's_order": {"agree": 9, "disagree": 0, "too_close_to_tell": 1}, "mean_difference": 0.458, "mean_absolute_difference_as_percent_of_the_mean_size": 4.8, "mean_absolute_difference_in_changes_between_members_as_percent_of_their_mean_size": 17.6}, "r²SCAN-D4 against ωB97M-V": {"on_each_member's_sign": {"agree": 5, "disagree": 0}, "on_each_pair's_order": {"agree": 9, "disagree": 1}, "mean_difference": 1.08, "mean_absolute_difference_as_percent_of_the_mean_size": 11.2, "mean_absolute_difference_in_changes_between_members_as_percent_of_their_mean_size": 20.1}, "B2GP-PLYP-D3(BJ) against ωB97M-V": {"on_each_member's_sign": {"agree": 5, "disagree": 0}, "on_each_pair's_order": {"agree": 9, "disagree": 1}, "mean_difference": 0.33, "mean_absolute_difference_as_percent_of_the_mean_size": 7.7, "mean_absolute_difference_in_changes_between_members_as_percent_of_their_mean_size": 85.2}, "CCSD(T) against ωB97M-V": {"on_each_member's_sign": {"agree": 5, "disagree": 0}, "on_each_pair's_order": {"agree": 9, "disagree": 0, "too_close_to_tell": 1}, "mean_difference": 0.346, "mean_absolute_difference_as_percent_of_the_mean_size": 4.2, "mean_absolute_difference_in_changes_between_members_as_percent_of_their_mean_size": 37.4}}}, {"quantity": "the threshold at 0 K of dissociative attachment, with the electron on what remains, in eV", "methods_and_checks": ["A threshold is the least energy that an electron has to bring for the parts at rest, with no barrier or resonance calculated, and a negative one means that the step gives out energy. Single points in PySCF, in a triple-zeta basis with diffuse functions (quadruple zeta for CCSD(T)), on ωB97X-D3(BJ) structures, with a shared spin–orbit shift and, unless the value is vertical, zero-point energy. A member may never have been made. Each ion has the lowest form that any start reached. Other isomers weren't searched for, and may lie lower. Thresholds of attachment aren't checked against measurements."], "members": [{"member": "e⁻ + W(NO) → W⁻ + NO", "note": "The doublet of W(NO) lies too close to its quartet to be sure of its spin. In ωB97M-V, W(NO) is a mixture of spins (⟨S²⟩ is 4.22, against 3.75 for a pure quartet), and no energy is corrected for that.", "ωB97M-V": 1.61, "PBE0-D3(BJ)": 2.31, "r²SCAN-D4": 2.66, "B2GP-PLYP-D3(BJ)": 1.89, "CCSD(T)": 1.81}, {"member": "e⁻ + Fe(NO) → Fe⁻ + NO", "note": "The methods disagree on the spin of Fe(NO): the doublet is lower in ωB97M-V, by up to 0.10 eV. The relaxed Fe(NO) is taken as the quartet in every method. In ωB97M-V, Fe(NO) is a mixture of spins (⟨S²⟩ is 5.19, against 3.75 for a pure quartet), and no energy is corrected for that.", "ωB97M-V": 0.68, "PBE0-D3(BJ)": 1.12, "r²SCAN-D4": 1.46, "B2GP-PLYP-D3(BJ)": 0.56, "CCSD(T)": 0.91}, {"member": "e⁻ + Co(NO) → Co⁻ + NO", "note": "The methods disagree on the spin of Co(NO): the triplet is lower in r²SCAN-D4 and B2GP-PLYP-D3(BJ), by up to 0.36 eV. The relaxed Co(NO) is taken as the singlet in every method. The double hybrid lies 0.64 eV outside the other functionals' range for this value. Either side may be wrong, as where one determinant describes a species badly. Its own record has more doubts.", "ωB97M-V": 0.26, "PBE0-D3(BJ)": 0.44, "r²SCAN-D4": 0.89, "B2GP-PLYP-D3(BJ)": -0.38, "CCSD(T)": 0.22}, {"member": "e⁻ + Rh(NO) → Rh⁻ + NO", "note": "ωB97M-V is 0.40 eV from CCSD(T) for this value, so the main value is unsure. CCSD(T) is unsure, since its triples move it by 0.89 eV for this value. Its own record has more doubts.", "ωB97M-V": 1.25, "PBE0-D3(BJ)": 1.51, "r²SCAN-D4": 1.94, "B2GP-PLYP-D3(BJ)": 2.32, "CCSD(T)": 1.65}, {"member": "e⁻ + Ir(NO) → Ir⁻ + NO", "note": "ωB97M-V is 0.47 eV from CCSD(T) for this value, so the main value is unsure. CCSD(T) is unsure, since its triples move it by 0.67 eV for this value. Its own record has more doubts.", "ωB97M-V": 0.79, "PBE0-D3(BJ)": 1.25, "r²SCAN-D4": 1.59, "B2GP-PLYP-D3(BJ)": 1.9, "CCSD(T)": 1.26}], "agreement": {"margin": 0.05, "all methods": {"on_each_member's_sign": {"agree": 4, "disagree": 1}, "on_each_pair's_order": {"agree": 8, "disagree": 1, "too_close_to_tell": 1}}, "PBE0-D3(BJ) against ωB97M-V": {"on_each_member's_sign": {"agree": 5, "disagree": 0}, "on_each_pair's_order": {"agree": 10, "disagree": 0}, "mean_difference": 0.408, "mean_absolute_difference_as_percent_of_the_mean_size": 44.4, "mean_absolute_difference_in_changes_between_members_as_percent_of_their_mean_size": 37.9}, "r²SCAN-D4 against ωB97M-V": {"on_each_member's_sign": {"agree": 5, "disagree": 0}, "on_each_pair's_order": {"agree": 10, "disagree": 0}, "mean_difference": 0.79, "mean_absolute_difference_as_percent_of_the_mean_size": 86.1, "mean_absolute_difference_in_changes_between_members_as_percent_of_their_mean_size": 29.1}, "B2GP-PLYP-D3(BJ) against ωB97M-V": {"on_each_member's_sign": {"agree": 4, "disagree": 1}, "on_each_pair's_order": {"agree": 8, "disagree": 1, "too_close_to_tell": 1}, "mean_difference": 0.34, "mean_absolute_difference_as_percent_of_the_mean_size": 70.2, "mean_absolute_difference_in_changes_between_members_as_percent_of_their_mean_size": 143.4}, "CCSD(T) against ωB97M-V": {"on_each_member's_sign": {"agree": 5, "disagree": 0}, "on_each_pair's_order": {"agree": 10, "disagree": 0}, "mean_difference": 0.252, "mean_absolute_difference_as_percent_of_the_mean_size": 29.2, "mean_absolute_difference_in_changes_between_members_as_percent_of_their_mean_size": 37.3}}}]}